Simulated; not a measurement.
{"formula": "Sc2Ru5ZnSi2", "space_group": "P4/mbm", "property": "electric field gradients and quadrupole couplings", "method": {"name": "r²SCAN", "program": "dft", "known_error": "In our tests on 74 crystals, none a known magnet or with a U, 83 quadrupole couplings lay typically 10% from the measured ones, but small ones can be far off, and in four salts with nearly degenerate d orbitals Fe's Mössbauer splittings were mostly 1.6 to 3 times too large."}, "notes": ["The gradients are for atoms at rest. Vzz is the tensor's principal value of largest size. A coupling is the size of eQVzz/h, for the isotope's tabulated quadrupole moment Q (Stone, IAEA, INDC(NDS)-0833, 2021). A site's number counts its element's sites in the structure's order.", "The gradients are those of the magnetic state, whose order, uneven filling of the orbitals or slight distortion can give a site a gradient or an asymmetry that the structure's symmetry forbids. Where it makes a site's atoms differ, the largest is given. An NQR line leaves out the hyperfine field of that order, which would split it."], "caution": "The crystal's structure or ground state is in some doubt; see the notes after the results.", "values": {"sites": {"Sc": {"Vzz_1e21_V_per_m2": -2.25, "asymmetry": 0.52, "Vzz_axis": "at right angles to c (towards a neighbouring Si)", "isotope": "45Sc", "quadrupole_coupling_size_MHz": 12.0, "highest_NQR_line_MHz": 2.5}, "Ru1": {"Vzz_1e21_V_per_m2": 7.17, "asymmetry": 0.43, "isotope": "101Ru", "quadrupole_coupling_size_MHz": 79.7, "highest_NQR_line_MHz": 23.1}, "Ru2": {"Vzz_1e21_V_per_m2": 2.43, "asymmetry": 0.03, "isotope": "101Ru", "quadrupole_coupling_size_MHz": 27.0, "highest_NQR_line_MHz": 8.1}, "Zn": {"Vzz_1e21_V_per_m2": 1.11, "asymmetry": 0.0, "isotope": "67Zn", "quadrupole_coupling_size_MHz": 3.28, "highest_NQR_line_MHz": 0.984}, "Si": {"Vzz_1e21_V_per_m2": 0.88, "asymmetry": 0.23}}}, "structure": {"cell": {"a": 9.578, "c": 3.219}, "sites": [["Sc", "4g", 0.1702, 0.6702, 0], ["Ru", "2c", 0, 0.5, 0.5], ["Ru", "8j", 0.0681, 0.2029, 0.5], ["Zn", "2a", 0, 0, 0], ["Si", "4g", 0.3689, 0.8689, 0]], "relaxed_in": "r²SCAN", "starting_structure": "a calculated one from the Alexandria database"}, "ground_state": {"method": "r²SCAN", "program": "dft", "energy_above_hull_meV_per_atom": 28, "magnetic_order": "ferromagnetic", "kind_of_order_is_decided_in_this_method": false}, "notes_on_the_results": {"notes": ["At Ru1, Ru2, Zn and Si, a coarser mesh of k-points may change the gradient by up to a quarter, or by 0.04 × 10²¹ V/m² where it is small.", "The remaining notes are on the crystal's structure and ground state.", "The magnetic order is undecided, since the lowest states are too close to rank with confidence. DFT often gives a metal weak moments that the real one lacks, so this one's may not be real.", "The ground state leaves out spin–orbit coupling, which is strong on Ru, and can change or remove the moments, and with them the order and any gap."]}, "run_times": {"this_property": ["r²SCAN single point with electric field gradients, 2 runs (20 atoms, spin-polarised): 47 s (288 k-points) and 68 s (640 k-points) on 16 vCPUs."]}}